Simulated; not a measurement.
{"formula": "BaAl4S7", "space_group": "Pmn2_1", "property": "point defect", "of": {"defect": "S on Al's site", "site": ["Al", "4b", 0.2479, 0.1848, 0.4179]}, "method": {"name": "DD-RSH-CAM supercell at one k-point, with the atoms held where r²SCAN left them after a search in PBEsol, and corrected for its size", "program": "VASP 6.6.1, with our DFT code for the band gap and the permittivities, and pydefect 0.10.1 for the correction", "known_error": "This sort of defect wasn't checked systematically, but donors' levels deeper than 0.1 eV were 0.4 eV from measured ones on average, and anion vacancies' 0.2 eV."}, "notes": ["Only the nearest neighbours are listed, so longer bonds may be left out.", "The remaining notes are on the crystal's structure and ground state.", "The gap in r²SCAN is typically 20 to 30% too narrow, by our tests."], "caution": "Some of these results are doubtful; see the notes after them.", "values": {"host_band_gap_eV": 4.92, "stable_charges": [3, 2, 1, 0, -1, -3], "further_charges_may_be_stable": true, "transition_levels": [{"charges": "+3/+2", "above_valence_band_eV": 1.08, "below_conduction_band_eV": 3.85}, {"charges": "+2/+1", "above_valence_band_eV": 1.09, "below_conduction_band_eV": 3.83}, {"charges": "+1/0", "above_valence_band_eV": 1.51, "below_conduction_band_eV": 3.41}, {"charges": "0/-1", "above_valence_band_eV": 1.76, "below_conduction_band_eV": 3.16}, {"charges": "-1/-3", "above_valence_band_eV": 2.93, "below_conduction_band_eV": 2.0}]}, "structure": {"cell": {"a": 14.908, "b": 6.253, "c": 5.924}, "sites": [["Ba", "2a", 0, 0.1566, 0], ["Al", "4b", 0.1194, 0.6711, 0.4009], ["Al", "4b", 0.2479, 0.1848, 0.4179], ["S", "2a", 0, 0.856, 0.5152], ["S", "4b", 0.1168, 0.3283, 0.5058], ["S", "4b", 0.1193, 0.6939, 0.0232], ["S", "4b", 0.2511, 0.1672, 0.0286]], "relaxed_in": "r²SCAN", "starting_structure": "a measured one from the Crystallography Open Database"}, "ground_state": {"method": "r²SCAN", "program": "our DFT code", "energy_above_hull_meV_per_atom": 0, "magnetic_order": "none"}, "notes_on_the_results": {"notes": ["Charges from +3 to −3 were calculated, in a supercell of 96 atoms whose images lie 12.5 Å apart. There, at one mean-value k-point, away from Γ, VASP relaxed 29 defect structures with PBEsol, and then, with r²SCAN, the best at each charge that the defect held. A relaxation stops, often at its first step in the second functional, once it is predicted to gain under 4 meV more in the first or 8 meV in the second, and that gain is counted. One that runs out of steps may have up to 50 meV left. The size correction (after Kumagai and Oba) uses a static permittivity of 11.4 to 14.5 by axis. Of two sites it is on the one that is lowest at a charge of +3, by 0.33 eV in PBEsol. Its other charges were started only there, and on another site its levels may differ.", "VASP then ran DD-RSH-CAM on seven of the defect's structures and on the perfect cell, with the atoms held. Those are the states that were stable in r²SCAN or might become so, and the hybrid hasn't tested any other charge. The valence-band top is the perfect cell's highest level, moved by r²SCAN's step from its k-point to the true top, and the gap of 4.9 eV is DD-RSH-CAM's by our DFT code. DD-RSH-CAM's share of exact exchange falls from 100% at short range to 22% at long range, which is the inverse of the crystal's electronic permittivity, and is half way between at 0.4 Å.", "As the Fermi level rises through the gap, the defect's charge seems to go from +3 to +2, then +1, then 0, then −1, then −3. (+3/+2) lies 1.08 eV above the valence-band top and 3.85 eV below the conduction-band bottom. (+2/+1) lies 1.09 eV above the valence-band top and 3.83 eV below the conduction-band bottom. (+1/0) lies 1.51 eV above the valence-band top and 3.41 eV below the conduction-band bottom. (0/−1) lies 1.76 eV above the valence-band top and 3.16 eV below the conduction-band bottom. (−1/−3) lies 2.93 eV above the valence-band top and 2.00 eV below the conduction-band bottom. It takes more than one electron at once (negative U), and there the charge −2 lies 0.39 eV higher.", "Counting from the valence-band top, the study from r²SCAN's energies, in HSE06's gap of 4.2 eV, has (+3/+2) at 0.51 eV; (+2/+1) at 0.53 eV; (+1/0) at 1.06 eV; (0/−1) at 1.45 eV; (−1/−3) at 2.49 eV. That puts (+3/+2) 3.64 eV, (+2/+1) 3.62 eV, (+1/0) 3.09 eV, (0/−1) 2.70 eV and (−1/−3) 1.67 eV below HSE06's conduction-band bottom.", "At a charge of +3, it has 3 S at 2.02 to 2.21 Å, where Al had 4 S at 2.21 to 2.31 Å (of which 1 S is now 3.06 Å away), and 2 S atoms have moved 0.8 to 1.0 Å off their sites, and two S have formed a bond of 2.11 Å. At a charge of +2, with one unpaired electron and 74% of the atoms' spin on two S, it has 2 S at 2.03 Å, where Al had 4 S at 2.21 to 2.31 Å (of which 2 S are now 2.81 to 2.96 Å away), and lies 0.3 Å off the site, and one S atom has moved 1.0 Å towards the defect's site, and two S have formed a bond of 2.15 Å. At a charge of +1, it has 3 S at 2.02 to 2.23 Å, where Al had 4 S at 2.21 to 2.31 Å (of which 1 S is now 3.59 Å away), and lies 1.3 Å off the site. At a charge of 0, with one unpaired electron and 71% of the atoms' spin on two S, it has 2 S at 2.03 Å, where Al had 4 S at 2.21 to 2.31 Å (of which 2 S are now 2.78 to 3.53 Å away), and lies 1.3 Å off the site. At a charge of −1, it has 2 S at 2.05 to 2.10 Å, where Al had 4 S at 2.21 to 2.31 Å (of which 2 S are now 2.96 to 3.30 Å away), and lies 1.0 Å off the site, and one S atom has moved 0.8 Å away from the defect's site.", "At a charge of +1, DD-RSH-CAM leaves a force of 0.9 eV/Å, net of any in the perfect cell, on an atom, so that state might gain up to some tenths of an eV by relaxing.", "The study in r²SCAN has these doubts, which the hybrid hasn't tested. A separate search, for the crystal's doping limits, found this defect lower, with a formation energy at the valence-band top of 0.52 eV at a charge of +1, though perhaps on another site. So a stable charge or a level may be missing or wrong here.", "The charge +2 is stable by only 0.01 eV, which is within this method's error, so it may not be stable at all. In the study in r²SCAN, the last hole at a charge of +3 and +2 is bound hardly more deeply, if at all, than one that traps itself in the perfect crystal, which gains 0.49 eV with its self-interaction avoided. So it may belong or pass to the host, and those charges may not be stable."]}, "run_times": {"this_property": ["Our DFT code, r²SCAN DFPT permittivity and Born charges with their ground state (24 atoms, 18 k-points, further k-points of its own for the field's response): 18 s on 16 vCPUs (AMD EPYC).", "Our DFT code, RPA@r²SCAN dielectric matrix at one q-point with its ground state (24 atoms, 2 k-points, 2,304 empty bands, 100 eV screening cutoff): 2.2 min on 16 vCPUs (AMD EPYC).", "Our DFT code, DD-RSH-CAM single point (24 atoms, 12 k-points): 2.4 min on 16 vCPUs (Intel Xeon).", "Our DFT code, DD-RSH-CAM's screened stand-in single point with band energies (24 atoms, 12 k-points, bands at 3 k-points): 2.4 min on 16 vCPUs (AMD EPYC).", "Our DFT code, r²SCAN single point (24 atoms, 18 k-points): 18 s on 4 vCPUs (AMD EPYC).", "Our DFT code, HSE06 single point with band energies (24 atoms, 12 k-points, bands at 3 k-points): 92 s on 16 vCPUs (AMD EPYC).", "Our DFT code, r²SCAN single point with band energies (24 atoms, 36 k-points, bands at 4 k-points): 26 s on 4 vCPUs (AMD EPYC).", "Our DFT code, r²SCAN DFPT Γ-point phonons, permittivity and Born charges with their ground state (24 atoms, 18 k-points, further k-points of its own for the field's response): 72 s on 16 vCPUs (AMD EPYC).", "Our DFT code, r²SCAN DFPT Γ-point phonons with their ground state (24 atoms, 72 k-points): 2.1 min on 16 vCPUs (AMD EPYC).", "pydefect, finite-size charge corrections, 38 runs: 2 to 3 s each on 4 vCPUs, summing to 1.8 min.", "Its runs, timed or not, include those on the perfect crystal, and the semilocal search for the defect's structures."]}}